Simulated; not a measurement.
{"formula": "YbNiSi2", "space_group": "Cmcm", "property": "Raman spectrum", "method": {"name": "harmonic modes at Γ, from force constants by perturbation theory in r²SCAN", "program": "The DFT code, with our own scripts for the modes and their symmetries", "known_error": "In our tests on 8 metals, half of 23 measured Raman lines were met within 2.1%, but three were 13 to 15% off."}, "notes": ["Only a few kinds of bond are examined in naming a mode's motion, so it may also stretch others.", "The lines' areas aren't calculated.", "The k-points can move a metal's low modes far: in our tests a denser mesh raised one by half in one metal, and made a large imaginary one real in another.", "The values leave out spin–orbit coupling.", "The remaining notes are on the crystal's structure and ground state.", "r²SCAN binds trivalent Yb too weakly, by about 0.6 eV for each Yb atom beyond its usual error, and divalent YbCl₂ by 0.4, in our tests against measurement. It also puts Yb's filled 4f levels too high, which narrows the gap of a compound of divalent Yb or closes it."], "caution": "Some of these results are doubtful; see the notes after them.", "structure": {"cell": {"a": 3.994, "b": 16.379, "c": 3.91}, "sites": [["Yb", "4c", 0, 0.1072, 0.25], ["Ni", "4c", 0, 0.3223, 0.25], ["Si", "4c", 0, 0.459, 0.25], ["Si", "4c", 0, 0.7506, 0.25]], "relaxed_in": "r²SCAN", "starting_structure": "a calculated one from the Materials Project"}, "values": {"lines_allowed_by_symmetry": 12, "strongest_line_cm-1": null, "strongest_line_percent_of_area": null, "strongest_line_efficiency_1e-9_per_cm_per_sr": null, "total_efficiency_1e-9_per_cm_per_sr": null, "lines": [{"frequency_cm-1": 90, "symmetry": "B1g", "kinetic_energy_and_motion": "Yb 91%"}, {"frequency_cm-1": 97, "symmetry": "B3g", "kinetic_energy_and_motion": "Yb 99%"}, {"frequency_cm-1": 99, "symmetry": "Ag", "kinetic_energy_and_motion": "Yb 100%"}, {"frequency_cm-1": 123, "symmetry": "B1g", "kinetic_energy_and_motion": "Ni 70%, Si 28%; stretches Si–Si"}, {"frequency_cm-1": 142, "symmetry": "B3g", "kinetic_energy_and_motion": "Ni 75%, Si 25%"}, {"frequency_cm-1": 208, "symmetry": "B1g", "kinetic_energy_and_motion": "Si 94%"}, {"frequency_cm-1": 239, "symmetry": "Ag", "kinetic_energy_and_motion": "Ni 92%"}, {"frequency_cm-1": 303, "symmetry": "Ag", "kinetic_energy_and_motion": "Si 100%; stretches Ni–Si"}, {"frequency_cm-1": 342, "symmetry": "B1g", "kinetic_energy_and_motion": "Si 72%, Ni 27%; stretches Si–Si and Ni–Si"}, {"frequency_cm-1": 365, "symmetry": "B3g", "kinetic_energy_and_motion": "Si 75%, Ni 24%; stretches Si–Si and Ni–Si"}, {"frequency_cm-1": 416, "symmetry": "B3g", "kinetic_energy_and_motion": "Si 100%; stretches Si–Si"}, {"frequency_cm-1": 437, "symmetry": "Ag", "kinetic_energy_and_motion": "Si 92%; stretches Ni–Si and Si–Si"}], "optical_modes_by_where_symmetry_allows_them": {"Raman": "4Ag + 4B1g + 4B3g", "infrared": "3B1u + 3B2u + 3B3u"}}, "ground_state": {"method": "r²SCAN", "program": "dft", "energy_above_hull_meV_per_atom": 0, "magnetic_order": "none"}, "notes_on_the_results": {"notes": ["In r²SCAN the crystal has no gap, so any laser would be in resonance.", "A separate calculation of its harmonic spectrum, by frozen waves, found no imaginary mode at its own wavevectors.", "The remaining notes are on the crystal's structure and ground state.", "Spin–orbit coupling takes the ground state's density of states at the Fermi level from 0.59 to 1.02 per eV per atom. So large a change may come from a sharp peak, and is then unreliable."]}, "run_times": {"this_property": ["r²SCAN DFPT Γ-point phonons with their ground state (8 atoms, 720 k-points): 35 min on 16 vCPUs (Intel Xeon)."]}}